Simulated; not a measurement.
{"formula": "C20H17GeN", "space_group": "P-1", "property": "orbital make-up of the electronic states", "method": {"name": "r²SCAN+rVV10, with Löwdin's projections of the states", "program": "our DFT code", "known_error": "In our tests on 61 crystals, our DFT code and VASP agreed within 0.05 eV on a centre and 1 point on a share nine times in ten, but another choice of orbitals often changes a share by 10 to 60% of itself, and typically moves a centre by 0.1 eV, or by 0.3 for an early metal's d and 0.7 for a metal's p."}, "notes": ["Our DFT code projects the states on free atoms' orbitals, made orthogonal by Löwdin's method, and our own script averages over energy, so counts and shares are approximate.", "A shell's centre is the mean energy of the middle 80% of its filled states, over all its element's atoms, and its marks are the means around their 10% and 90% points. Its count includes its share of the bonds, so a formally empty shell has one too.", "What a shell has below the lowest energy that is counted, as in the 2s bands of N, O and F, is left out, so its count can be short.", "Energies are from the valence-band top, and states are counted down to −12 eV, or −17 for Ge 4s. A shell may have gaps between its marks, so its centre is a mean and needn't be a level. Weight in a distant band can pull a mark far out, and the centre too.", "The shares of the highest filled and the lowest empty state are means over any states that are degenerate with them. Those within 0.3 eV can differ, since a flatter band nearby can outweigh that state.", "The rest of the states lies in shells that aren't named, such as most elements' outer s, or in no orbital, as between the atoms.", "The remaining notes are on the crystal's structure and ground state.", "In a crystal of molecules, the gap in r²SCAN+rVV10 was typically 35 to 45% narrower than by G₀W₀ in our tests."], "values": {"filled_shells": {"N 2p": {"electrons_per_atom": 3.5, "centre_eV": -2.5, "lower_mark_eV": -3.9, "upper_mark_eV": -1.3}, "H 1s": {"electrons_per_atom": 0.7, "centre_eV": -5.0, "lower_mark_eV": -8.8, "upper_mark_eV": -2.1}, "Ge 4s": {"electrons_per_atom": 1.0, "centre_eV": -8.48, "lower_mark_eV": -13.9, "upper_mark_eV": -4.1}, "Ge 4p": {"electrons_per_atom": 1.8, "centre_eV": -2.59, "lower_mark_eV": -7.0, "upper_mark_eV": -1.2}, "C 2p": {"electrons_per_atom": 2.9, "centre_eV": -3.78, "lower_mark_eV": -8.4, "upper_mark_eV": -0.4}}, "shares_within_0.3_eV_of_the_valence_band_top_percent": {"C 2p": 97, "N 2p": 1, "the rest": 1}, "shares_within_0.3_eV_of_the_conduction_band_bottom_percent": {"C 2p": 82, "Ge 4p": 6, "N 2p": 2, "H 1s": 1, "the rest": 9}, "shares_of_the_highest_filled_state_percent": {"C 2p": 97, "N 2p": 2, "the rest": 1}, "shares_of_the_lowest_empty_state_percent": {"C 2p": 82, "Ge 4p": 6, "N 2p": 1, "H 1s": 1, "the rest": 10}}, "structure": {"cell": {"a": 9.23, "b": 9.326, "c": 9.578, "alpha": 92.33, "beta": 108.05, "gamma": 98.17}, "sites": [["N", "2i", 0.1736, 0.1293, 0.0141], ["H", "2i", 0.0262, 0.8, 0.5434], ["H", "2i", 0.0653, 0.0675, 0.676], ["H", "2i", 0.0782, 0.8588, 0.8704], ["H", "2i", 0.0874, 0.6725, 0.1266], ["H", "2i", 0.1336, 0.4233, 0.7514], ["H", "2i", 0.167, 0.9364, 0.179], ["H", "2i", 0.2485, 0.4666, 0.0932], ["H", "2i", 0.3095, 0.6152, 0.5825], ["H", "2i", 0.3224, 0.0419, 0.4332], ["H", "2i", 0.3426, 0.0959, 0.8144], ["H", "2i", 0.3562, 0.921, 0.9909], ["H", "2i", 0.3783, 0.3906, 0.2371], ["H", "2i", 0.3929, 0.8805, 0.6336], ["H", "2i", 0.4136, 0.4888, 0.8691], ["H", "2i", 0.4435, 0.3915, 0.5143], ["H", "2i", 0.4667, 0.7413, 0.2674], ["H", "2i", 0.4722, 0.2617, 0.0114], ["Ge", "2i", 0.135, 0.4163, 0.3009], ["C", "2i", 0.0846, 0.6358, 0.8013], ["C", "2i", 0.0964, 0.2136, 0.5162], ["C", "2i", 0.1498, 0.7763, 0.8685], ["C", "2i", 0.1477, 0.1385, 0.6401], ["C", "2i", 0.1543, 0.7167, 0.2385], ["C", "2i", 0.1813, 0.5328, 0.803], ["C", "2i", 0.1937, 0.6243, 0.3508], ["C", "2i", 0.1995, 0.8665, 0.2675], ["C", "2i", 0.2018, 0.3065, 0.4699], ["C", "2i", 0.212, 0.2412, 0.0826], ["C", "2i", 0.2576, 0.3797, 0.1673], ["C", "2i", 0.2794, 0.6848, 0.4934], ["C", "2i", 0.2861, 0.9253, 0.4097], ["C", "2i", 0.3044, 0.1555, 0.7185], ["C", "2i", 0.3085, 0.8125, 0.9365], ["C", "2i", 0.326, 0.8346, 0.5226], ["C", "2i", 0.3403, 0.5699, 0.8697], ["C", "2i", 0.359, 0.3219, 0.5494], ["C", "2i", 0.4041, 0.7097, 0.9363], ["C", "2i", 0.4107, 0.2469, 0.6731]], "relaxed_in": "r²SCAN+rVV10", "starting_structure": "a measured one from the Crystallography Open Database"}, "ground_state": {"method": "r²SCAN+rVV10", "program": "our DFT code", "energy_above_hull_meV_per_atom": 196, "magnetic_order": "none"}, "run_times": {"this_property": ["Our DFT code, r²SCAN+rVV10 single point with density of states (78 atoms, 3×3×3 k-mesh, 252-point k-mesh for the density of states): 6.5 min on 16 vCPUs (Intel Xeon)."]}}